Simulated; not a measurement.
{"formula": "BaGe4O9", "space_group": "P321", "property": "pair of antisites", "of": {"defect": "Ba and Ge on each other's sites", "ends_as": "another defect, in which an exchanged atom lies far from the site that it was given", "charge": 0}, "method": {"name": "r²SCAN supercell, relaxed in a fixed cell", "program": "dft", "known_error": "It wasn't checked against measurement; in seven tests a larger cell changed it by up to 0.34 eV, and may change it by more where the two atoms aren't neighbours or leave their sites."}, "notes": ["Two nearby atoms of unlike elements, from among Ba and Ge, were exchanged in a supercell of 126 atoms that repeats every 11.6 Å, and all atoms were relaxed in the fixed cell.", "Only the neutral defect was calculated, though in a crystal with a gap a charged one may cost less.", "An element's sites are numbered in the order in which the structure lists them.", "The remaining notes are on the crystal's structure and ground state.", "The gap in r²SCAN is typically 20 to 30% too narrow, by our tests."], "caution": "Some of these results are doubtful; see the notes after them.", "values": {"energy_to_exchange_two_nearby_atoms_eV": 7.31}, "structure": {"cell": {"a": 11.649, "c": 4.755}, "sites": [["Ba", "3e", 0.332, 0, 0], ["Ge", "1a", 0, 0, 0], ["Ge", "2d", "1/3", "2/3", 0.1011], ["Ge", "3f", 0.821, 0, 0.5], ["Ge", "6g", 0.1498, 0.6625, 0.5916], ["O", "3f", 0.5179, 0, 0.5], ["O", "6g", 0.0636, 0.1518, 0.2352], ["O", "6g", 0.1115, 0.7868, 0.6916], ["O", "6g", 0.182, 0.5885, 0.8752], ["O", "6g", 0.2502, 0.5137, 0.3256]], "relaxed_in": "r²SCAN", "starting_structure": "a calculated one from the Materials Project"}, "ground_state": {"method": "r²SCAN", "program": "dft", "energy_above_hull_meV_per_atom": 0, "magnetic_order": "none"}, "notes_on_the_results": {"notes": ["The cheapest pair is Ba–Ge4 (3.86 Å), whose exchange takes 7.31 eV.", "The exchanged Ge ends 1.6 Å from the site that it was given, so the energy is that of what the swap turns into, and not of a plain pair of antisites. The distances that shorten by 0.4 Å or more, to under 3.6 Å, are 1 Ge–O from 2.73 to 1.64 Å, 1 Ba–Ge from 3.86 to 3.20 Å, 1 Ge–O from 3.22 to 1.80 Å, 1 Ge–O from 3.03 to 1.83 Å, 1 Ge–O from 2.73 to 1.87 Å, 1 Ba–O from 3.69 to 2.84 Å and 20 more, which may include new bonds. Besides, 1 Ge, 1 Ba and 3 O move by 0.7 to 2.2 Å.", "The crystal's gap in r²SCAN is 4.04 eV, and the swap leaves 8.0 electrons in it, about 0.5 eV above the valence band. Further filled levels lie up to about 0.3 eV above the valence band.", "A learned potential (PET-OMat) gave DFT its first guesses, and found no other low minimum by pushing the atoms around this pair, leaving aside any in which it goes back. Also relaxed: Ba–Ge4 (4.42 Å) from its first guess, 0.34 eV higher; Ba–Ge4 (4.42 Å) from a pushed guess, 0.74 eV higher. Further pairs were relaxed only with that potential, which puts Ba–Ge1 (3.87 Å), Ba–Ge4 (4.37 Å), Ba–Ge3 (4.11 Å) and 2 more higher, though it can misrank them."]}, "run_times": {"this_property": ["The learned potential PET-OMat, relaxations of a supercell with an antisite pair (126 atoms, 7 defect positions): 3.8 min on 16 vCPUs (Intel Xeon).", "r²SCAN relaxation in a fixed cell, 4 runs (126 atoms, 9 k-points): from 1.7 min (7 steps) to 3.0 min (10 steps) on 16 vCPUs (AMD EPYC), summing to 9.8 min.", "r²SCAN single point, 9 runs: from 17 s (42 atoms, 54 k-points) to 3.0 min (126 atoms, 9 k-points, spin-polarised) on 16 vCPUs, summing to 18 min.", "Together these used 8.5 vCPU-hours.", "Its runs, timed or not, include those on the perfect crystal."]}}